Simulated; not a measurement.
{"formula": "Ni2PtSe4", "space_group": "Fd-3m", "property": "Bader charges", "method": {"name": "r²SCAN, with Bader's analysis of the density", "program": "our DFT code", "known_error": "In our tests on over 100 crystals, our DFT code's and VASP's mean charges of an element differed by 0.01 e in the median, and by about 0.3 e at most, in perchlorates, where our DFT code's match a calculation with all the electrons."}, "notes": ["A Bader charge is not an oxidation state: in a salt it's usually smaller, and in an alloy it also counts how the atoms share the space.", "Our own script averages the atoms' charges, and gives any maximum of the density on a bond between two like atoms of a non-metal or metalloid to those atoms.", "Electrons between the atoms, as in an electride, count as an atom's unless the density has a maximum there.", "The values leave out spin–orbit coupling."], "values": {"mean_charges_e": {"Ni": 0.48, "Pt": -0.07, "Se": -0.22}, "mean_basin_volumes_Å3": {"Ni": 10.7, "Pt": 23.9, "Se": 21.3}}, "structure": {"origin_choice": 2, "cell": {"a": 10.14}, "sites": [["Ni", "16c", 0, 0, 0], ["Pt", "8b", 0.375, 0.375, 0.375], ["Se", "32e", 0.2368, 0.2368, 0.2368]], "relaxed_in": "r²SCAN", "starting_structure": "a calculated one from the Alexandria database"}, "ground_state": {"method": "r²SCAN", "program": "our DFT code", "energy_above_hull_meV_per_atom": 73, "magnetic_order": "none"}, "run_times": {"this_property": ["Our DFT code, r²SCAN single point with Bader charges (14 atoms, 7×7×7 k-mesh): 54 s on 4 vCPUs (Intel Xeon)."]}}